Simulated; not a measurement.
{"formula": "Rb2BaCr2O8", "space_group": "R-3m", "property": "point defect", "of": {"defect": "O vacancy", "site_is_one_of": [["O", "6c", 0, 0, 0.3295], ["O", "18h", 0.1548, 0.8452, 0.5731]]}, "method": {"name": "HSE06 supercell at one k-point, with the atoms held where r²SCAN left them after a search in PBEsol, and corrected for its size, with a higher spin's energy counted from its closed shell's by a second code", "program": "VASP 6.6.1, with our DFT code for the band gap and the permittivities, our DFT code for the energy of a higher spin against its closed shell, and pydefect 0.10.1 for the correction", "known_error": "Seven anion vacancies' levels were 0.5 eV from measured ones on average. None of those checks against measurement had a state whose energy was counted from its closed shell's by a second code, as one is here."}, "notes": ["Charges from +2 to 0 were calculated, in a supercell of 52 atoms whose images lie 10.0 Å apart. There, at one mean-value k-point, away from Γ, VASP relaxed seven defect structures with PBEsol, and then, with r²SCAN, the best at each charge that the defect held. A relaxation stops, often at its first step in the second functional, once it is predicted to gain under 4 meV more in the first or 8 meV in the second, and that gain is counted. One that runs out of steps may have up to 50 meV left. The size correction (after Kumagai and Oba) uses a static permittivity taken as 6 to 42 by axis. In our DFT code's perturbation theory with r²SCAN a polar vibration is too near zero in frequency to fix the permittivity, and that vibration is taken as real and very soft.", "In such a compound of Cr, HSE06's gap may be too wide as well as too narrow, and the levels' depths err with it.", "The remaining notes are on the crystal's structure and ground state.", "In a chromate or an alkali metal's vanadate, the gap in r²SCAN can be too wide, as four were by 15 to 23% in our tests."], "caution": "Some of these results are doubtful; see the notes after them.", "values": {"host_band_gap_eV": 4.47, "stable_charges": [2, 1, 0], "further_charges_may_be_stable": true, "transition_levels": [{"charges": "+2/+1", "above_valence_band_eV": 2.78, "below_conduction_band_eV": 1.69}, {"charges": "+1/0", "above_valence_band_eV": 3.22, "below_conduction_band_eV": 1.25}]}, "structure": {"cell": {"a": 5.788, "c": 22.318}, "sites": [["Rb", "6c", 0, 0, 0.2007], ["Ba", "3a", 0, 0, 0], ["Cr", "6c", 0, 0, 0.4027], ["O", "6c", 0, 0, 0.3295], ["O", "18h", 0.1548, 0.8452, 0.5731]], "relaxed_in": "r²SCAN", "starting_structure": "a calculated one from the Materials Cloud three-dimensional crystals database, as copied in the data set Massive Atomic Diversity"}, "ground_state": {"method": "r²SCAN", "program": "our DFT code", "energy_above_hull_meV_per_atom": 0, "magnetic_order": "none"}, "notes_on_the_results": {"notes": ["VASP then ran HSE06 on three of the defect's structures and on the perfect cell, with the atoms held. Those are the states that were stable in r²SCAN or might become so, and the hybrid hasn't tested any other charge. The valence-band top is the perfect cell's highest level, moved by r²SCAN's step from its k-point to the true top, and the gap of 4.5 eV is HSE06's by our DFT code.", "As the Fermi level rises through the gap, the defect's charge goes from +2 to +1, then 0. (+2/+1) lies 2.78 eV above the valence-band top and 1.69 eV below the conduction-band bottom. (+1/0) lies 3.22 eV above the valence-band top and 1.25 eV below the conduction-band bottom. No negative state was found to be stable in the gap.", "At a charge of +2, one O atom nearby moves 1.7 Å, to lie between two empty sites, and then has 2 Cr at 1.77 Å, while 2 other O atoms move 1.5 to 1.6 Å. At a charge of +1, with one unpaired electron and 61% of the atoms' spin on one Cr, one O atom nearby moves 1.8 Å, to lie between two empty sites, and then has 2 Cr at 1.77 Å, while 2 other O atoms move 1.4 to 1.6 Å. At a charge of 0, with two unpaired electrons and 87% of the atoms' spin on one Cr, its nearest Cr (at first 1.63 Å away) moves about 0.1 Å outwards.", "Where a closed shell's last filled and first empty orbitals lay close in energy and were at least partly localised, our DFT code relaxed it in r²SCAN both without spin and as a triplet. For the charge of 0, where they lay 0.79 eV apart, the triplet lies 0.15 eV higher than the closed shell. Our DFT code then ran HSE06 on both spins, each held at its own structure in r²SCAN. The higher spin's energy is VASP's for the closed shell plus our DFT code's difference, and its atoms' spins are our DFT code's, by Hirshfeld's partition. In HSE06 the triplet at 0 is 0.04 eV lower than the closed shell, and takes its place. That is too near for HSE06 to settle the spin. No state with opposed spins and no net moment was sought.", "At a charge of +1, HSE06 leaves a force of 1.0 eV/Å, net of any in the perfect cell, on an atom, so that state might gain up to some tenths of an eV by relaxing.", "It didn't settle on every site, so a lower one may have been missed. No run was made at a negative charge, since the search stops where PBEsol shows no level of the defect's own for more electrons, so such a state isn't ruled out.", "Each charge's spin was chosen at a k-point that splits degenerate levels, and in PBEsol unless another came close there or a triplet was run as above, so a higher one may be the true one. Only the nearest neighbours are listed, so longer bonds may be left out."]}, "run_times": {"this_property": ["Our DFT code, r²SCAN single point (13 atoms, 49 k-points): 7 s on 4 vCPUs (AMD EPYC).", "Our DFT code, HSE06 single point with band energies (13 atoms, 25 k-points, bands at 3 k-points): 34 s on 16 vCPUs (AMD EPYC).", "Our DFT code, r²SCAN single point with band energies (13 atoms, 108 k-points, bands at 4 k-points): 9 s on 4 vCPUs (AMD EPYC).", "Our DFT code, r²SCAN DFPT Γ-point phonons, permittivity and Born charges with their ground state (13 atoms, 49 k-points, further k-points of its own for the field's response): 21 s on 16 vCPUs (AMD EPYC).", "pydefect, finite-size charge corrections, 9 runs: 2 to 4 s each on 4 vCPUs (Intel Xeon), summing to 24 s.", "Our DFT code, r²SCAN relaxation of a supercell's atoms, to compare its spins, 2 runs (51 atoms, 1 k-point): 30 s (2 steps) and 4.1 min (spin-polarised, 4 steps) on 4 vCPUs (Intel Xeon).", "Our DFT code, HSE06 single point of a supercell, to compare its spins, 2 runs (51 atoms, 1 k-point): 1.8 min and 6.3 min (spin-polarised) on 4 vCPUs (Intel Xeon).", "Its runs, timed or not, include those on the perfect crystal, and the semilocal search for the defect's structures."]}}